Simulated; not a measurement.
{"material": "amorphous Ga₀.₈La₀.₂O₁.₅ on GaN", "family": "amorphous insulators on GaN and silicon carbide", "design": {"channel": "GaN", "host": "Ga", "guest": "La", "share": 0.2, "nitrogen": 0}, "what": "one cell of amorphous Ga₀.₈La₀.₂O₁.₅", "formula": "Ga37La9O69", "method": "Quenched from the melt with the learned potential PET-MAD, which also gave the vibrations, and relaxed with its cell in r²SCAN (our DFT code). The gap with vibrations is from one snapshot, so its difference from the gap at rest is noisy. A gap is at Γ. It passes over one filled level for every 20 anions, and up to as many empty ones that are spread over fewer than ten atoms. The optical permittivity is from r²SCAN in VASP.", "check_against_measurements": {"summary": "Barriers for holes were compared with 18 photoemission values from three groups, mostly of simple oxides on GaN. A change of insulator within one group's values was 0.63 eV off, against 1.03 eV for predicting no change, but among the metal oxides alone it was hardly better than predicting no change. Barriers for electrons failed the same check (1.6 eV off, no better than no change), and oxynitrides, the interface's own dipole and the other properties are unchecked.", "properties": {"barrier for holes": {"bar": "missed, with an error in a change of 0.63 eV, where 0.5 was allowed and predicting no change gives 1.03", "least_change_taken_as_resolved": "0.65 eV"}}, "failed": {"barrier for electrons": "an error in a change of 1.63 eV, against a bar of 0.50 and 1.60 for predicting no change"}}, "known_limit": "Against 12 measured cases on GaN and SiC, ten of this method's conduction edges were within about 0.8 eV, as often high as low. MgO's was about 3 eV too low, and that of an oxide of Al and Ti 1.5 eV too high. So a change in the barrier for electrons between insulators was no better than predicting none.", "caveats": ["By our own rule, a cell is partly crystallised if its cations' strongest Bragg peak is over half a perfect crystal's. Glassy ones have 0.15 to 0.4 of it, and some lie between.", "The hybrid's gaps of these glasses can miss those of real films by about 2 eV either way. Silica's is 9.9 eV against a measured 8.9 (Afanas'ev and Stesmans, 2000), and MgO's barriers on GaN are 2.3 eV for holes and 0.1 for electrons, against a measured 1.2 and 2.8 (Supardan and colleagues, 2019)."], "quench_ps": 14.4, "partly_crystallised": false, "density_g_cm3": 5.239, "optical_permittivity_zz": 3.576, "gap_ev": {"r2scan": 3.148, "hse06": 4.24, "dielectric_dependent_pbe0": 5.265, "dielectric_dependent_pbe0_with_vibrations": 4.931}, "cations": {"Ga": {"anions_around": 4.405, "median_bond_angstrom": 1.884}, "La": {"anions_around": 7.556, "median_bond_angstrom": 2.565}}, "largest_force_left_ev_angstrom": 0.055, "structure_from_learned_potential": {"lattice_angstrom": [[11.609, 0.0, 0.0], [0.0, 11.609, 0.0], [0.0, 0.0, 11.609]], "sites_fractional": [["O", 0.2947, 0.3977, 0.7641], ["Ga", 0.4915, 0.8044, 0.8498], ["O", 0.9824, 0.0163, 0.0901], ["O", 0.7073, 0.5652, 0.956], ["Ga", 0.8938, 0.3101, 0.9464], ["O", 0.6863, 0.1221, 0.6751], ["La", 0.8029, 0.1314, 0.5007], ["La", 0.793, 0.7333, 0.8516], ["Ga", 0.0089, 0.9604, 0.764], ["O", 0.9511, 0.458, 0.2945], ["O", 0.1246, 0.5964, 0.4433], ["Ga", 0.3882, 0.911, 0.0969], ["O", 0.5347, 0.8657, 0.1634], ["Ga", 0.1587, 0.5258, 0.5829], ["O", 0.2269, 0.1785, 0.981], ["La", 0.3384, 0.0837, 0.8426], ["Ga", 0.9868, 0.7166, 0.6376], ["Ga", 0.2711, 0.2978, 0.6423], ["O", 0.2277, 0.0936, 0.4708], ["Ga", 0.1716, 0.1221, 0.3279], ["O", 0.4254, 0.081, 0.0703], ["O", 0.6266, 0.8767, 0.792], ["O", 0.9085, 0.9716, 0.3898], ["O", 0.106, 0.8086, 0.0013], ["O", 0.144, 0.9769, 0.8578], ["Ga", 0.6509, 0.231, 0.7776], ["O", 0.3292, 0.7812, 0.1889], ["O", 0.7636, 0.4716, 0.4964], ["Ga", 0.798, 0.8453, 0.4512], ["O", 0.7364, 0.5762, 0.238], ["O", 0.6046, 0.2691, 0.1243], ["Ga", 0.1913, 0.8448, 0.2438], ["O", 0.1254, 0.3759, 0.5993], ["O", 0.0032, 0.3384, 0.8319], ["O", 0.5932, 0.748, 0.9628], ["O", 0.7014, 0.8745, 0.3197], ["O", 0.1869, 0.816, 0.406], ["Ga", 0.5646, 0.144, 0.0287], ["Ga", 0.4949, 0.3916, 0.1439], ["O", 0.3108, 0.5671, 0.5561], ["O", 0.3901, 0.6503, 0.9243], ["Ga", 0.5362, 0.5927, 0.9788], ["Ga", 0.7392, 0.6079, 0.5865], ["O", 0.5706, 0.108, 0.3137], ["Ga", 0.6704, 0.0094, 0.2446], ["Ga", 0.0767, 0.5583, 0.3028], ["La", 0.4298, 0.1381, 0.475], ["O", 0.7975, 0.8729, 0.0062], ["O", 0.2812, 0.9307, 0.6733], ["O", 0.4182, 0.7499, 0.7192], ["O", 0.1557, 0.583, 0.9802], ["Ga", 0.0469, 0.8992, 0.4514], ["O", 0.7033, 0.7134, 0.4765], ["O", 0.5971, 0.363, 0.6977], ["Ga", 0.1167, 0.9687, 0.0162], ["Ga", 0.7742, 0.2523, 0.1474], ["O", 0.8205, 0.39, 0.0759], ["O", 0.412, 0.7751, 0.4637], ["O", 0.6534, 0.5889, 0.7238], ["O", 0.0988, 0.9769, 0.3007], ["Ga", 0.0478, 0.6746, 0.0563], ["Ga", 0.7923, 0.5443, 0.0912], ["O", 0.4906, 0.3729, 0.3038], ["Ga", 0.3144, 0.1927, 0.1113], ["Ga", 0.0387, 0.3423, 0.2067], ["O", 0.9858, 0.804, 0.7729], ["O", 0.3527, 0.3318, 0.504], ["O", 0.1216, 0.6439, 0.6805], ["O", 0.8934, 0.0327, 0.8345], ["La", 0.3004, 0.5882, 0.1285], ["O", 0.8647, 0.6293, 0.678], ["La", 0.4401, 0.5319, 0.716], ["O", 0.159, 0.4494, 0.2177], ["Ga", 0.6724, 0.4618, 0.8285], ["Ga", 0.8549, 0.024, 0.9863], ["O", 0.9487, 0.7772, 0.4945], ["La", 0.2143, 0.755, 0.8375], ["O", 0.8033, 0.1111, 0.2396], ["O", 0.3652, 0.1655, 0.6622], ["O", 0.618, 0.2527, 0.4796], ["Ga", 0.1918, 0.0519, 0.617], ["O", 0.532, 0.512, 0.5082], ["Ga", 0.6442, 0.9695, 0.6672], ["Ga", 0.2791, 0.6826, 0.44], ["O", 0.9119, 0.2382, 0.5944], ["Ga", 0.4022, 0.4605, 0.4278], ["O", 0.8187, 0.179, 0.0096], ["Ga", 0.6289, 0.3929, 0.5462], ["O", 0.2332, 0.9651, 0.1257], ["O", 0.6625, 0.0299, 0.0791], ["O", 0.2999, 0.1788, 0.2654], ["O", 0.5254, 0.4591, 0.8925], ["Ga", 0.6469, 0.8701, 0.0505], ["O", 0.5112, 0.9708, 0.5788], ["O", 0.3586, 0.5837, 0.3327], ["Ga", 0.0237, 0.2824, 0.6863], ["O", 0.5445, 0.167, 0.8766], ["O", 0.0507, 0.9749, 0.6027], ["O", 0.152, 0.1811, 0.7053], ["O", 0.0348, 0.1973, 0.2848], ["La", 0.1792, 0.3751, 0.9317], ["O", 0.026, 0.3146, 0.0548], ["O", 0.099, 0.6923, 0.211], ["Ga", 0.6045, 0.2634, 0.3196], ["O", 0.7692, 0.9385, 0.5752], ["O", 0.7612, 0.3315, 0.8436], ["Ga", 0.9536, 0.0493, 0.2481], ["O", 0.3859, 0.8939, 0.9318], ["O", 0.3588, 0.3488, 0.0799], ["O", 0.7528, 0.3204, 0.2971], ["Ga", 0.405, 0.8564, 0.5992], ["O", 0.5094, 0.5496, 0.1301], ["La", 0.5578, 0.7131, 0.3271], ["Ga", 0.7974, 0.4695, 0.3386], ["O", 0.9014, 0.64, 0.0277]]}, "structure_after_r2scan": {"lattice_angstrom": [[12.097, 0.005, 0.063], [0.005, 11.548, 0.141], [0.063, 0.141, 11.196]], "sites_fractional": [["O", 0.3095, 0.3815, 0.774], ["Ga", 0.4963, 0.7994, 0.8545], ["O", 0.9858, 0.012, 0.0847], ["O", 0.7139, 0.572, 0.9606], ["Ga", 0.8896, 0.3052, 0.94], ["O", 0.6885, 0.1212, 0.678], ["La", 0.7985, 0.1412, 0.4957], ["La", 0.7851, 0.7449, 0.8538], ["Ga", 0.0127, 0.9698, 0.7594], ["O", 0.953, 0.4512, 0.3009], ["O", 0.1319, 0.5873, 0.4455], ["Ga", 0.3848, 0.9036, 0.1005], ["O", 0.5228, 0.8588, 0.1704], ["Ga", 0.1524, 0.5412, 0.6004], ["O", 0.2328, 0.1868, 0.9792], ["La", 0.3457, 0.0867, 0.8483], ["Ga", 0.9698, 0.723, 0.6446], ["Ga", 0.2648, 0.2979, 0.6439], ["O", 0.2365, 0.0718, 0.4604], ["Ga", 0.1728, 0.1068, 0.3186], ["O", 0.4215, 0.0841, 0.0769], ["O", 0.6236, 0.8726, 0.7837], ["O", 0.9083, 0.9728, 0.3899], ["O", 0.112, 0.804, 0.9886], ["O", 0.1475, 0.978, 0.8499], ["Ga", 0.648, 0.2301, 0.7805], ["O", 0.3217, 0.7696, 0.1825], ["O", 0.7512, 0.4728, 0.5036], ["Ga", 0.7995, 0.8446, 0.4394], ["O", 0.7504, 0.5768, 0.2392], ["O", 0.6098, 0.2676, 0.1258], ["Ga", 0.1885, 0.8307, 0.2411], ["O", 0.1294, 0.3899, 0.6254], ["O", 0.9919, 0.3379, 0.8226], ["O", 0.6028, 0.7574, 0.9752], ["O", 0.7134, 0.8682, 0.2943], ["O", 0.1857, 0.8078, 0.4091], ["Ga", 0.5593, 0.1403, 0.0381], ["Ga", 0.5077, 0.3968, 0.1118], ["O", 0.2955, 0.5989, 0.597], ["O", 0.4209, 0.6473, 0.9198], ["Ga", 0.5545, 0.6029, 0.997], ["Ga", 0.7327, 0.6105, 0.5921], ["O", 0.5845, 0.1099, 0.3257], ["Ga", 0.685, 0.0185, 0.2549], ["Ga", 0.078, 0.5496, 0.3051], ["La", 0.4214, 0.1437, 0.4587], ["O", 0.7927, 0.8862, 0.0058], ["O", 0.2834, 0.9209, 0.672], ["O", 0.4258, 0.7524, 0.718], ["O", 0.1698, 0.5777, 0.971], ["Ga", 0.046, 0.8948, 0.45], ["O", 0.7014, 0.7165, 0.4748], ["O", 0.5849, 0.3658, 0.7111], ["Ga", 0.1178, 0.9625, 0.0139], ["Ga", 0.7731, 0.2537, 0.147], ["O", 0.8219, 0.3893, 0.0709], ["O", 0.411, 0.7763, 0.4556], ["O", 0.6432, 0.585, 0.7299], ["O", 0.0945, 0.9653, 0.2963], ["Ga", 0.059, 0.666, 0.044], ["Ga", 0.8085, 0.5458, 0.0908], ["O", 0.4854, 0.3642, 0.2909], ["Ga", 0.3198, 0.2063, 0.1097], ["Ga", 0.0376, 0.3352, 0.2081], ["O", 0.9542, 0.8238, 0.7694], ["O", 0.3424, 0.3344, 0.5013], ["O", 0.0987, 0.6567, 0.6943], ["O", 0.9145, 0.0621, 0.8291], ["La", 0.3048, 0.573, 0.1287], ["O", 0.8528, 0.6321, 0.6839], ["La", 0.437, 0.5306, 0.7274], ["O", 0.1537, 0.4408, 0.2143], ["Ga", 0.6713, 0.46, 0.8418], ["Ga", 0.8637, 0.0276, 0.9791], ["O", 0.9435, 0.7756, 0.4899], ["La", 0.2249, 0.7671, 0.8182], ["O", 0.8112, 0.1164, 0.2432], ["O", 0.3466, 0.1544, 0.6543], ["O", 0.6048, 0.2605, 0.4857], ["Ga", 0.2009, 0.049, 0.6165], ["O", 0.5185, 0.5124, 0.5053], ["Ga", 0.6359, 0.9722, 0.6564], ["Ga", 0.2807, 0.6813, 0.4482], ["O", 0.9208, 0.2463, 0.5691], ["Ga", 0.4087, 0.4471, 0.4112], ["O", 0.8154, 0.1759, 0.0084], ["Ga", 0.6177, 0.3992, 0.553], ["O", 0.2323, 0.9598, 0.124], ["O", 0.6555, 0.0318, 0.0913], ["O", 0.2947, 0.181, 0.2658], ["O", 0.5433, 0.4456, 0.942], ["Ga", 0.6501, 0.8733, 0.0727], ["O", 0.5041, 0.9797, 0.5736], ["O", 0.3495, 0.5775, 0.3405], ["Ga", 0.0208, 0.2798, 0.6753], ["O", 0.5421, 0.1645, 0.8796], ["O", 0.0638, 0.97, 0.5987], ["O", 0.1449, 0.1816, 0.6928], ["O", 0.0409, 0.1871, 0.2837], ["La", 0.1624, 0.3715, 0.9195], ["O", 0.0185, 0.3075, 0.0522], ["O", 0.1018, 0.6835, 0.2063], ["Ga", 0.605, 0.2703, 0.3186], ["O", 0.7528, 0.9441, 0.5553], ["O", 0.758, 0.3302, 0.8388], ["Ga", 0.9563, 0.0482, 0.246], ["O", 0.3903, 0.8931, 0.9305], ["O", 0.3628, 0.3604, 0.0787], ["O", 0.7507, 0.3213, 0.3029], ["Ga", 0.4079, 0.8583, 0.5938], ["O", 0.5137, 0.5581, 0.1505], ["La", 0.554, 0.7087, 0.3276], ["Ga", 0.8032, 0.4671, 0.3447], ["O", 0.9161, 0.6349, 0.0193]]}, "run_times": ["r²SCAN and HSE06 on the channel's crystal in our DFT code (4 atoms): 11 s on 16 vCPUs (Intel Xeon).", "melt, quench and vibrations of the glass with PET-MAD, 6 runs (115 atoms): 2,805 to 3,115 s each on 4 vCPUs (AMD EPYC).", "r²SCAN relaxation of the glass in our DFT code, 6 runs (115 atoms): 160 to 260 s each on 16 vCPUs (AMD EPYC, Intel Xeon).", "levels of the glass in our DFT code, once with HSE06 and twice with dielectric-dependent PBE0, 6 runs (115 atoms): 448 to 508 s each on 16 vCPUs (AMD EPYC).", "melt and quench of the insulator on the channel with PET-MAD, 10 runs (302 atoms): 1,049 to 3,264 s each on 16 vCPUs (AMD EPYC, Intel Xeon).", "r²SCAN relaxation of the stack in our DFT code, 10 runs (392 atoms): 477 to 1,492 s each on 16 vCPUs (AMD EPYC, Intel Xeon)."]}